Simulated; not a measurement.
{"formula": "LiBiGe2O6", "space_group": "C2/c", "property": "orbital make-up of the electronic states", "method": {"name": "r²SCAN, with Löwdin's projections of the states", "program": "our DFT code", "known_error": "In our tests on 61 crystals, our DFT code and VASP agreed within 0.05 eV on a centre and 1 point on a share nine times in ten, but another choice of orbitals often changes a share by 10 to 60% of itself, and typically moves a centre by 0.1 eV, or by 0.3 for an early metal's d and 0.7 for a metal's p."}, "notes": ["Our DFT code projects the states on free atoms' orbitals, made orthogonal by Löwdin's method, and our own script averages over energy, so counts and shares are approximate.", "A shell's centre is the mean energy of the middle 80% of its filled states, over all its element's atoms, and its marks are the means around their 10% and 90% points. Its count includes its share of the bonds, so a formally empty shell has one too.", "What a shell has below the lowest energy that is counted, as in the 2s bands of N, O and F, is left out, so its count can be short.", "Energies are from the valence-band top, and states are counted down to −12 eV, or −17 for Bi 6s and Ge 4s. A shell may have gaps between its marks, so its centre is a mean and needn't be a level. Weight in a distant band can pull a mark far out, and the centre too.", "The shares of the highest filled and the lowest empty state are means over any states that are degenerate with them. Those within 0.3 eV can differ, since a flatter band nearby can outweigh that state.", "The rest of the states lies in shells that aren't named, such as most elements' outer s, or in no orbital, as between the atoms. Most metals' empty p shells aren't projected on, so their neighbours' counts and shares take in part of that weight.", "These states are calculated without spin–orbit coupling, which would split Bi 6p.", "The remaining notes are on the crystal's structure and ground state.", "With spin–orbit coupling a gap in r²SCAN is usually too narrow, so it needn't be nearer the real one than the gap without."], "values": {"filled_shells": {"Bi 6s": {"electrons_per_atom": 1.8, "centre_eV": -7.95, "lower_mark_eV": -10.1, "upper_mark_eV": -0.2}, "Bi 6p": {"electrons_per_atom": 1.2, "centre_eV": -4.06, "lower_mark_eV": -6.0, "upper_mark_eV": -2.2}, "Ge 4s": {"electrons_per_atom": 0.5, "centre_eV": -7.87, "lower_mark_eV": -9.6, "upper_mark_eV": -5.3}, "Ge 4p": {"electrons_per_atom": 1.0, "centre_eV": -4.65, "lower_mark_eV": -6.7, "upper_mark_eV": -2.6}, "O 2p": {"electrons_per_atom": 5.1, "centre_eV": -2.93, "lower_mark_eV": -6.4, "upper_mark_eV": -1.3}}, "shares_within_0.3_eV_of_the_valence_band_top_percent": {"O 2p": 76, "Bi 6s": 18, "Ge 4p": 2, "Bi 6p": 1, "the rest": 3}, "shares_within_0.3_eV_of_the_conduction_band_bottom_percent": {"Bi 6p": 51, "O 2p": 19, "Ge 4s": 11, "Ge 4p": 2, "the rest": 17}, "shares_of_the_highest_filled_state_percent": {"O 2p": 76, "Bi 6s": 19, "Ge 4p": 1, "Bi 6p": 1, "the rest": 2}, "shares_of_the_lowest_empty_state_percent": {"Bi 6p": 56, "O 2p": 18, "Ge 4s": 12, "the rest": 13}}, "structure": {"cell": {"a": 10.331, "b": 9.929, "c": 5.688, "beta": 109.84}, "sites": [["Li", "4e", 0, 0.23, 0.25], ["Bi", "4e", 0, 0.8786, 0.25], ["Ge", "8f", 0.1929, 0.4173, 0.7109], ["O", "8f", 0.1115, 0.2666, 0.5957], ["O", "8f", 0.1271, 0.0928, 0.1771], ["O", "8f", 0.1418, 0.4611, 0.9694]], "relaxed_in": "r²SCAN", "starting_structure": "a calculated one from the Alexandria database"}, "ground_state": {"method": "r²SCAN", "program": "our DFT code", "energy_above_hull_meV_per_atom": 63, "magnetic_order": "none"}, "notes_on_the_results": {"notes": ["The remaining notes are on the crystal's structure and ground state.", "Without spin–orbit coupling, a wide gap in r²SCAN of an oxide of Bi is typically within about 10% of the measured edge of absorption."]}, "run_times": {"this_property": ["Our DFT code, r²SCAN single point with density of states (20 atoms, 80 k-points, 704-point k-mesh for the density of states): 76 s on 16 vCPUs (Intel Xeon)."]}}